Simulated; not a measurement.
{"formula": "K3Co2PaO6", "space_group": "C2/m", "property": "band gap", "method": {"name": "HSE06, without phonons or spin–orbit coupling, but for the values that name the coupling", "program": "dft", "known_error": "In our tests on 44 magnetic insulators of 3d metals, HSE06 missed the measured gap, mostly an edge of absorption, by 0.7 eV on average, and was usually too wide."}, "notes": ["Excitations within a partly filled d shell can absorb light far below this gap.", "That is with the moments along c, and is only an estimate, since a magnet's band edges may be other states in the two methods.", "Coordinates of k are in the reciprocal axes of the conventional cell.", "The remaining notes are on the crystal's structure and ground state.", "Few compounds of Pa have been made, so a missing competing phase is likelier than usual.", "r²SCAN+U can choose the wrong magnetic order, or give one to a crystal that really has none."], "caution": "The crystal's structure or ground state is in some doubt; see the notes after the results.", "structure": {"cell": {"a": 5.63, "b": 9.788, "c": 6.415, "beta": 106.66}, "sites": [["K", "2a", 0, 0, 0], ["K", "4g", 0, 0.3238, 0], ["Co", "4h", 0, 0.1665, 0.5], ["Pa", "2d", 0, 0.5, 0.5], ["O", "4i", 0.2298, 0, 0.6878], ["O", "8j", 0.2287, 0.3336, 0.6839]], "relaxed_in": "r²SCAN+U (U = 2.3 eV on Co)", "starting_structure": "a calculated one from the Alexandria database"}, "values": {"band_gap_eV": 3.97, "gap_type": "direct", "valence_top_at": "zone-boundary point k = (0, 0, 0.5)", "conduction_bottom_at": "zone-boundary point k = (0, 0, 0.5)", "least_direct_gap_eV": 3.97, "band_gap_with_spin_orbit_eV": 3.89, "sizes_of_the_largest_moments_within_atomic_spheres_μB": {"Co": 2.65}}, "ground_state": {"method": "r²SCAN+U", "program": "dft", "energy_above_hull_meV_per_atom": 58, "band_gap_eV": 2.91, "band_gap_with_spin_orbit_eV": 2.82, "magnetic_order": "ferromagnetic", "kind_of_order_is_decided_in_this_method": false}, "notes_on_the_results": {"notes": ["Both edges belong to the minority spin.", "The conduction bands are as low at a point near k = (0.03, 0, −0.26), to within 0.01 eV.", "The gap with spin–orbit coupling is HSE06's, less the 0.08 eV that the coupling takes from the gap in r²SCAN+U on this structure.", "The remaining notes are on the crystal's structure and ground state.", "The magnetic order is undecided, since the lowest states are too close to rank with confidence."]}, "run_times": {"this_property": ["HSE06 single point with band energies (12 atoms, 45 k-points, bands at 7 k-points, spin-polarised): 1.9 min on 16 vCPUs (AMD EPYC)."]}}